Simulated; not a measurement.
{"series": "Crystals of MCl3", "what_changes": "the metal M, or the crystal's form", "about": "These values are gathered from the members' own records, and the series may have further members that aren't given here. A pair of members is compared in the methods that have both. The methods disagree on it if two put it in opposite orders, each by more than any stated margin, and it's otherwise too close to tell if one is within that margin. Signs are counted likewise. A percentage is null where the mean size is within the margin. Agreement between methods doesn't show that they're right.", "quantities": [{"quantity": "the static energy of sublimation, in kJ/mol", "methods_and_checks": ["Plane-wave PAW DFT in VASP 6.6.1, at 520 eV, without spin–orbit coupling. rev-vdW-DF2 relaxed the crystal, with its cell and in its starting symmetry unless a mode at Γ proved clearly unstable, and the free molecule. r²SCAN-D4, r²SCAN+rVV10 and, in all but the dearest crystals, PBE0-D4 are single points on those structures. The compound is taken to stay this crystal and to evaporate whole: melting, other crystal forms, the loss of a ligand and decomposition weren't calculated, so a value doesn't show that it can be sublimed. In a check against measurements, rev-vdW-DF2 met our marks for enthalpies and temperatures, but missed our mark for changes between like compounds. They're mostly halides, carbonyls, cyclopentadienyls and β-diketonates, with no amide or alkoxide. Some vibrations, single points and gases' shapes were redone after its first scores. On 69 measured crystals the enthalpy's mean error was 13% in rev-vdW-DF2, 13% in r²SCAN-D4, 19% in r²SCAN+rVV10 and 11% in PBE0-D4, with biases of +8%, +3%, +17% and +3%. Part of that is the measurements', as two of one compound differ by 13% on average, in the 39 that have several. In rev-vdW-DF2 the change between 92 like pairs was off by 14 kJ/mol (81% of its mean size), with the right sign in 40 of the 53 changes of 10 kJ/mol or more. On 29, the kelvins at which a measured pressure is reached were off by 8%, 12%, 8% and 12%, in that order of methods, and the pressures by a mean 1.0, 1.6, 1.0 and 1.7 powers of ten. For the 16 metal-organics, hypothetical packings included, log10 of the calculated pressure over the measured one averaged +1.2, +1.9, +0.1 and +2.4, and 9 M(acac)3's entropies of sublimation were 12 to 20% too high, which r²SCAN+rVV10's high enthalpies offset. Hypothetical packings were off by 24% in 25 enthalpies and 15% in 6 temperatures, in rev-vdW-DF2. The worst temperature, ZrBr4's, was off by -44%."], "members": [{"member": "AlCl3 in C2/m, COD 1535669", "note": "Its crystal is joined without end, and has no separate molecules. The series' name and static energies go by its monomer. A second DFT program, our DFT code, repeated 44 early crystals' static energies on the same structures. It differed by a mean 1.5% in r²SCAN+rVV10, but was always lower in rev-vdW-DF2: by 4 to 7% for compounds with carbon, and by up to 18% for halides.", "rev-vdW-DF2": 129.3, "r²SCAN-D4": 126.8, "r²SCAN+rVV10": 136.5, "PBE0-D4": 136.3}, {"member": "BiCl3 in Pna2_1, COD 1534823", "note": "In the relaxed crystal Bi–Cl is over 4% from the measured length, so the spin, the functional or the measured structure may be wrong. In the gas Bi–Cl is over 6% from the crystal's length, so the molecule's own bonding changes as it leaves. A second DFT program, our DFT code, repeated 44 early crystals' static energies on the same structures. It differed by a mean 1.5% in r²SCAN+rVV10, but was always lower in rev-vdW-DF2: by 4 to 7% for compounds with carbon, and by up to 18% for halides.", "rev-vdW-DF2": 123.8, "r²SCAN-D4": 117.7, "r²SCAN+rVV10": 130.5, "PBE0-D4": 128.8}], "agreement": {"margin": 2.0, "all methods": {"on_each_member's_sign": {"agree": 2, "disagree": 0}, "on_each_pair's_order": {"agree": 1, "disagree": 0}}, "r²SCAN-D4 against rev-vdW-DF2": {"on_each_member's_sign": {"agree": 2, "disagree": 0}, "on_each_pair's_order": {"agree": 1, "disagree": 0}, "mean_difference": -4.3, "mean_absolute_difference_as_percent_of_the_mean_size": 3.4, "mean_absolute_difference_in_changes_between_members_as_percent_of_their_mean_size": 65.5}, "r²SCAN+rVV10 against rev-vdW-DF2": {"on_each_member's_sign": {"agree": 2, "disagree": 0}, "on_each_pair's_order": {"agree": 1, "disagree": 0}, "mean_difference": 6.95, "mean_absolute_difference_as_percent_of_the_mean_size": 5.5, "mean_absolute_difference_in_changes_between_members_as_percent_of_their_mean_size": 9.1}, "PBE0-D4 against rev-vdW-DF2": {"on_each_member's_sign": {"agree": 2, "disagree": 0}, "on_each_pair's_order": {"agree": 1, "disagree": 0}, "mean_difference": 6.0, "mean_absolute_difference_as_percent_of_the_mean_size": 4.7, "mean_absolute_difference_in_changes_between_members_as_percent_of_their_mean_size": 36.4}}}, {"quantity": "the temperature at which the crystal's vapour pressure is 133 Pa, in K", "methods_and_checks": ["Plane-wave PAW DFT in VASP 6.6.1, at 520 eV, without spin–orbit coupling. rev-vdW-DF2 relaxed the crystal, with its cell and in its starting symmetry unless a mode at Γ proved clearly unstable, and the free molecule. r²SCAN-D4, r²SCAN+rVV10 and, in all but the dearest crystals, PBE0-D4 are single points on those structures. The compound is taken to stay this crystal and to evaporate whole: melting, other crystal forms, the loss of a ligand and decomposition weren't calculated, so a value doesn't show that it can be sublimed. Every method shares rev-vdW-DF2's harmonic vibrations. The crystal has no thermal expansion or disorder, which overstates the entropy of sublimation and the pressure. The gas is ideal, with one conformer and any mirror image. Above its melting point the real pressure is the liquid's, which is lower. In a check against measurements, rev-vdW-DF2 met our marks for enthalpies and temperatures, but missed our mark for changes between like compounds. They're mostly halides, carbonyls, cyclopentadienyls and β-diketonates, with no amide or alkoxide. Some vibrations, single points and gases' shapes were redone after its first scores. On 69 measured crystals the enthalpy's mean error was 13% in rev-vdW-DF2, 13% in r²SCAN-D4, 19% in r²SCAN+rVV10 and 11% in PBE0-D4, with biases of +8%, +3%, +17% and +3%. Part of that is the measurements', as two of one compound differ by 13% on average, in the 39 that have several. In rev-vdW-DF2 the change between 92 like pairs was off by 14 kJ/mol (81% of its mean size), with the right sign in 40 of the 53 changes of 10 kJ/mol or more. On 29, the kelvins at which a measured pressure is reached were off by 8%, 12%, 8% and 12%, in that order of methods, and the pressures by a mean 1.0, 1.6, 1.0 and 1.7 powers of ten. For the 16 metal-organics, hypothetical packings included, log10 of the calculated pressure over the measured one averaged +1.2, +1.9, +0.1 and +2.4, and 9 M(acac)3's entropies of sublimation were 12 to 20% too high, which r²SCAN+rVV10's high enthalpies offset. Hypothetical packings were off by 24% in 25 enthalpies and 15% in 6 temperatures, in rev-vdW-DF2. The worst temperature, ZrBr4's, was off by -44%."], "members": [{"member": "AlCl3 in C2/m, COD 1535669", "note": "Its crystal is joined without end, and has no separate molecules. The series' name and static energies go by its monomer. A second DFT program, our DFT code, repeated 44 early crystals' static energies on the same structures. It differed by a mean 1.5% in r²SCAN+rVV10, but was always lower in rev-vdW-DF2: by 4 to 7% for compounds with carbon, and by up to 18% for halides.", "rev-vdW-DF2": 418.0, "r²SCAN-D4": 367.0, "r²SCAN+rVV10": 419.0, "PBE0-D4": 429.0}, {"member": "BiCl3 in Pna2_1, COD 1534823", "note": "In the relaxed crystal Bi–Cl is over 4% from the measured length, so the spin, the functional or the measured structure may be wrong. In the gas Bi–Cl is over 6% from the crystal's length, so the molecule's own bonding changes as it leaves. A second DFT program, our DFT code, repeated 44 early crystals' static energies on the same structures. It differed by a mean 1.5% in r²SCAN+rVV10, but was always lower in rev-vdW-DF2: by 4 to 7% for compounds with carbon, and by up to 18% for halides.", "rev-vdW-DF2": 495.0, "r²SCAN-D4": 469.0, "r²SCAN+rVV10": 524.0, "PBE0-D4": 517.0}], "agreement": {"margin": 5.0, "all methods": {"on_each_member's_sign": {"agree": 2, "disagree": 0}, "on_each_pair's_order": {"agree": 1, "disagree": 0}}, "r²SCAN-D4 against rev-vdW-DF2": {"on_each_member's_sign": {"agree": 2, "disagree": 0}, "on_each_pair's_order": {"agree": 1, "disagree": 0}, "mean_difference": -38.5, "mean_absolute_difference_as_percent_of_the_mean_size": 8.4, "mean_absolute_difference_in_changes_between_members_as_percent_of_their_mean_size": 32.5}, "r²SCAN+rVV10 against rev-vdW-DF2": {"on_each_member's_sign": {"agree": 2, "disagree": 0}, "on_each_pair's_order": {"agree": 1, "disagree": 0}, "mean_difference": 15.0, "mean_absolute_difference_as_percent_of_the_mean_size": 3.3, "mean_absolute_difference_in_changes_between_members_as_percent_of_their_mean_size": 36.4}, "PBE0-D4 against rev-vdW-DF2": {"on_each_member's_sign": {"agree": 2, "disagree": 0}, "on_each_pair's_order": {"agree": 1, "disagree": 0}, "mean_difference": 16.5, "mean_absolute_difference_as_percent_of_the_mean_size": 3.6, "mean_absolute_difference_in_changes_between_members_as_percent_of_their_mean_size": 14.3}}}]}